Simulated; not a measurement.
{"formula": "C2H8Cl2CuN4", "space_group": "C2/c", "property": "surface energy and band edges", "of": {"face": "(1 0 0)", "termination": "CuNCl, with N at 0.57 Å beneath it as cut"}, "method": {"name": "r²SCAN+rVV10 on a slab, with HSE06 for the band edges that are marked so", "program": "dft", "known_error": "Magnets with a gap are untested, and on ten faces of other crystals ionisation energies were on average 0.8 eV too low in r²SCAN and 0.4 eV off in HSE06, and up to 1.7 and 1.1 too low."}, "notes": ["The slab was started in the crystal's magnetic order, and no other was tried at the face.", "The band edges are the crystal's own, and leave out the face's states in the gap.", "Layers, chains or molecules can stay where the learned potential left them, with forces under the limit, so the outer atoms' moves are unsure.", "The moments are sizes, for each element's outermost atoms, however deep those lie. Each is within a sphere whose radius is about 0.4 of its atom's shortest bond, so a change in that bond at the face changes the value by that alone.", "The cut breaks 3.4 Cu–Cl (2.80 Å) and 3.4 Cu–N (1.99 Å) bonds per nm², besides 3.4 H···Cl (2.29 Å) hydrogen bonds, for the two new faces together.", "The slab's atoms weren't shaken in DFT, so any distortion that orders the orbitals at the face may have been missed. In our tests with a U on six faces whose ions have a choice of orbitals, shaking lowered two surface energies, by 12 and 23%.", "The slab is bare and stoichiometric. A learned potential (PET-OMat) chose its cut and starting positions, from which r²SCAN+rVV10 relaxed it, with its middle held. A reconstruction may have been missed.", "The remaining notes are on the crystal's structure and ground state.", "r²SCAN makes azides too stable beside N₂. So an azide can seem stable though the real one would release energy by giving off N₂.", "r²SCAN binds monovalent Cu in halides too weakly against divalent Cu and the metal, by 0.3 to 0.5 eV for each Cu atom in our tests against measurement. So it makes the real CuCl, CuBr and CuI unstable, and halides with less Cu too stable.", "Without a U, the gap in r²SCAN+rVV10 of a compound with moments on an open d shell can be several times too narrow.", "r²SCAN+rVV10 can choose the wrong magnetic order, or give one to a crystal that really has none."], "structure": {"cell": {"a": 14.855, "b": 10.998, "c": 10.571, "beta": 120.42}, "sites": [["Cu", "8f", 0.0349, 0.1067, 0.4346], ["C", "8f", 0.1516, 0.4791, 0.8155], ["C", "8f", 0.235, 0.3637, 0.2401], ["N", "8f", 0.0425, 0.0746, 0.9604], ["N", "8f", 0.0827, 0.148, 0.9189], ["N", "8f", 0.1212, 0.2165, 0.8801], ["N", "8f", 0.1752, 0.3902, 0.3142], ["H", "8f", 0.1051, 0.469, 0.8678], ["H", "8f", 0.1088, 0.4455, 0.7033], ["H", "8f", 0.1063, 0.3419, 0.2621], ["H", "8f", 0.1871, 0.3881, 0.1249], ["H", "8f", 0.1938, 0.0822, 0.7096], ["H", "8f", 0.2248, 0.4299, 0.8777], ["H", "8f", 0.2159, 0.3598, 0.4208], ["H", "8f", 0.2538, 0.2674, 0.2516], ["Cl", "8f", 0.0385, 0.31, 0.4629], ["Cl", "8f", 0.1441, 0.1049, 0.3439]], "relaxed_in": "r²SCAN+rVV10", "starting_structure": "a measured one from the Crystallography Open Database", "slab": {"atoms": 204, "thickness_A": 19.2, "surface_cell": {"a": 10.57, "b": 11.0, "gamma": 90.0}}}, "values": {"surface_energy_J_per_m2": 0.36, "ionisation_energy_eV": 6.69, "electron_affinity_eV": 5.32, "ionisation_energy_hse06_eV": 7.49, "electron_affinity_hse06_eV": 4.43, "gap_at_face_eV": 1.01, "filled_surface_states_above_valence_top_eV": 0.14, "empty_surface_states_below_conduction_bottom_eV": 0.22, "tensile_surface_stress_averaged_over_directions_N_per_m": 0.1, "outer_atoms_move_out_from_slab_middle_A": {"N": 0.34, "Cl": 0.32, "Cu": -0.08}, "moment_within_spheres_of_topmost_atoms_μB": {"Cu": 0.46}, "their_moment_within_spheres_in_the_crystal_μB": {"Cu": 0.56}}, "ground_state": {"method": "r²SCAN+rVV10", "program": "dft", "energy_above_hull_meV_per_atom": 278, "magnetic_order": "antiferromagnetic"}, "notes_on_the_results": {"notes": ["Another cut of this face gives 0.18 J/m².", "The remaining notes are on the crystal's structure and ground state.", "Its volume ends 6% smaller than in the measured structure from which it began. The calculation leaves out thermal and zero-point expansion."]}, "run_times": {"this_property": ["The learned potential PET-OMat, first guess at the structure, which DFT may not use (68 atoms): 28 s on 4 vCPUs (AMD EPYC).", "The learned potential PET-OMat, screening and relaxations of candidate slabs, 6 runs: from 10 s (at most 96 atoms) to 30 min (at most 200 atoms, 7 faces) on 16 vCPUs (AMD EPYC), summing to 54 min.", "r²SCAN+rVV10 relaxation in a fixed cell, 12 runs (spin-polarised, cell with vacuum): from 94 s (136 atoms, 4 k-points, 10 steps) to 6.7 min (204 atoms, 9 k-points, 8 steps) on 16 vCPUs, summing to 41 min.", "r²SCAN+rVV10 single point, 22 runs (spin-polarised): from 24 s (68 atoms, 3×3×3 k-mesh) to 8.1 min (204 atoms, 16 k-points, cell with vacuum) on 16 vCPUs, summing to 59 min.", "r²SCAN+rVV10 single point with band energies, 7 runs (spin-polarised): from 28 s (68 atoms, 12 k-points, bands at 1 k-point) to 11 min (204 atoms, 16 k-points, bands at 14 k-points, cell with vacuum) on 16 vCPUs, summing to 31 min.", "HSE06 single point with band energies (68 atoms, 12 k-points, bands at 2 k-points, spin-polarised): 78 s on 32 vCPUs (Intel Xeon).", "HSE06 single point, 6 runs (136 atoms, 4 k-points, spin-polarised, cell with vacuum): 5.0 to 19 min each on 16 vCPUs, summing to 69 min.", "Together these used 68 vCPU-hours.", "These runs were for 6 cuts of its faces together."]}}